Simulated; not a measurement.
{"formula": "Y4GaAsS2", "space_group": "P2/m", "property": "electric field gradients and quadrupole couplings", "method": {"name": "r²SCAN", "program": "dft", "known_error": "In our tests on 74 crystals, 83 quadrupole couplings of various elements lay typically 10% from the measured ones, and within 25% four times in five, though small ones can be far off."}, "notes": ["The gradients are for atoms at rest. Vzz is the tensor's principal value of largest size. A coupling is the size of eQVzz/h, for the isotope's tabulated quadrupole moment Q (Stone, IAEA, INDC(NDS)-0833, 2021). A site's number counts its element's sites in the structure's order.", "At Y1, Y2, Ga, S1 and S2, a coarser mesh of k-points may change the gradient by up to a quarter, or by 0.04 × 10²¹ V/m² where it is small."], "values": {"sites": {"Y1": {"Vzz_1e21_V_per_m2": -1.21, "asymmetry": 0.22}, "Y2": {"Vzz_1e21_V_per_m2": 1.7, "asymmetry": 0.03}, "Ga": {"Vzz_1e21_V_per_m2": 7.99, "asymmetry": 0.29, "isotope": "69Ga", "quadrupole_coupling_size_MHz": 33.0, "highest_NQR_line_MHz": 16.8}, "As": {"Vzz_1e21_V_per_m2": 2.39, "asymmetry": 0.42, "Vzz_axis": "at 53° to its shortest bond (to Y)", "isotope": "75As", "quadrupole_coupling_size_MHz": 18.0, "highest_NQR_line_MHz": 9.26}, "S1": {"Vzz_1e21_V_per_m2": -1.6, "asymmetry": 0.79, "isotope": "33S", "quadrupole_coupling_size_MHz": 2.68, "highest_NQR_line_MHz": 1.47}, "S2": {"Vzz_1e21_V_per_m2": -2.08, "asymmetry": 0.45, "isotope": "33S", "quadrupole_coupling_size_MHz": 3.48, "highest_NQR_line_MHz": 1.8}}}, "structure": {"cell": {"a": 7.053, "b": 3.968, "c": 7.042, "beta": 108.93}, "sites": [["Y", "2m", 0.2477, 0, 0.7523], ["Y", "2n", 0.2528, 0.5, 0.2535], ["Ga", "1a", 0, 0, 0], ["As", "1e", 0.5, 0.5, 0], ["S", "1f", 0, 0.5, 0.5], ["S", "1g", 0.5, 0, 0.5]], "relaxed_in": "r²SCAN", "starting_structure": "a calculated one from the Alexandria database"}, "ground_state": {"method": "r²SCAN", "program": "dft", "energy_above_hull_meV_per_atom": 55, "magnetic_order": "none"}, "notes_on_the_results": {"notes": ["By Löwdin's projections, As's p orbital along the axis of Vzz holds 1.36 electrons, and the two across it 1.34 each on average. These counts move charge from anions to cations, so they compare only between sites with like neighbours, and to about 0.03 electron. In our tests an imbalance of under 0.2 electron followed the gradient poorly."]}, "run_times": {"this_property": ["r²SCAN single point with electric field gradients, 2 runs (8 atoms): 9 s (960 k-points) and 29 s (2,112 k-points) on 16 vCPUs (AMD EPYC).", "r²SCAN single point (8 atoms, 480 k-points): 12 s on 16 vCPUs (AMD EPYC).", "Together these used 13 vCPU-minutes."]}}